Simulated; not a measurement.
{"film": "hydrogenated amorphous silicon carbonitride (SiCN:H) with 21% H", "guest": "Be", "method": "Plane-wave PAW DFT in our DFT code, at Γ, in fixed periodic cells with one added atom of the guest. Many starts were proposed by a learned potential, and r²SCAN found every structure here, with a cutoff of 330 eV, coarse grids and a held total spin. Energies are single points at those structures, with a free spin and the program's search for lower electronic states, in r²SCAN, r²SCAN+rVV10 and PBEsol at 570 eV, and in HSE06 and DD-PBE0 at 510 eV. (The cutoffs are smooth, and the program's warnings quote their upper ends, 10% higher.) Another method may prefer another site, spin or path than r²SCAN's. DD-PBE0 is PBE0 with 1/ε∞ of exact exchange, here 0.23. A full shell with a wide gap was tested for a magnetic state only in r²SCAN. There is no spin–orbit coupling, and no thermal or zero-point term. A cell's highest filled and lowest empty Kohn–Sham levels are given where they lie at the guest, shifted for its images, which can put them outside the gap.", "cells": "The film is modelled by 5 periodic cells, with no surface, which were chosen from 12 for a low energy and a wide gap. Each was built from chosen groups, with no dangling bond, by Wooten, Winer and Weaire's bond switching on our own rough springs, at a chosen 2.35 g/cm³, so its chemistry is assumed, and a deposited film has more defects. The learned potential PET-MAD-S 1.6 then relaxed each, with or without a brief anneal, and kept whichever of 60 or more local disturbances lowered it, and r²SCAN+rVV10 relaxed it to zero stress. This record uses 2 of them. Once relaxed, the first has one twofold N.", "check_against_measurements": "We found no measured energy of solution or charge level to check these against. Ten ions' bonds in silica, two silicate glasses and As₂Se₃ were a mean of 3.7% from those in X-ray absorption, and mostly too long, which missed our mark of 3%. The measured ions have compensating charges nearby, which these lack, and six are in a glass of another composition.", "known_errors": "Cells scatter by a median 0.14 eV, and in 10 trials another seed's first search moved the stablest energy by a mean of 0.15 eV (each about 6% of a typical one), and at worst by 0.65 eV. In cells four times as large, 9 energies at charge +1 moved by a mean of 0.02 eV (about 1%), 16 at +2 by 0.10 eV (2%), and 10 at higher charges by 0.25 eV (5%), and at worst by 0.53 eV. About a tenth of charged sites have a potential that is centred away from the guest, and can be further off. VASP's r²SCAN, at the same structures, differed from 21 energies of solution by a mean of 0.04 eV (1.5%). A search twice as hard found a site over 0.1 eV lower for 16 of 81 charges, and ended that much higher for 3. Real films have rarer and deeper sites, and other defects, than a few small cells do, and their density may differ.", "film_alone": {"atoms_in_a_cell": {"Si": 46, "N": 32, "C": 26, "H": 28}, "density_g_per_cm3": 2.51, "r²SCAN_permittivity_at_Γ_as_a_median_of_three_cells": {"static": 7.48, "optical": 4.29}, "gap_at_Γ_eV": {"r²SCAN": 3.16, "r²SCAN+rVV10": 3.14, "PBEsol": 2.68, "HSE06": 3.91, "DD-PBE0": 4.5}, "flaws_summed_over_these_cells": {"N with 2 bonds": 1, "C with 5 bonds": 1, "Si with 5 bonds": 1, "N with 4 bonds": 1}}, "definitions": "An energy of solution is that of moving one atom from its own crystal (hcp Be, relaxed in each semilocal method on a dense mesh), or from the vacuum, to the lowest site found in a cell. Any electrons go to or from the middle of that method's gap. A real contact sets another Fermi level, and each eV higher adds the charge × 1 eV, so a negative energy needn't mean that the metal dissolves. A charge is the whole cell's, and needn't be the guest's oxidation state. Its images are corrected by Kumagai and Oba's scheme. Charges from 0 to +2 were tried. A learned potential relaxed over 100 starts in a cell, in its voids and its bonds, and at each charge r²SCAN relaxed the lowest few and some others. The guest replaces no atom, so a slow reaction with the film could end lower. A charge has values only if r²SCAN leaves no loose electron, hole or spin in the film in at least half of the cells, though the film's own bonds may take up or give a pair of electrons. A level under 0 or over the gap lies in a band. Two of the film's atoms count as bonded up to 0.33 Å over their covalent radii's sum, unless both are Si, Ge, B or P and they share two or more N, O or C neighbours. A bond is listed as broken or made only if their distance also changes by over 0.5 Å, and a metal's contacts with metals, Si or Ge aren't listed.", "stablest_charge_at_mid-gap": {"r²SCAN": "0", "r²SCAN+rVV10": "0", "PBEsol": "0", "HSE06": "0", "DD-PBE0": "0"}, "mean_charge_levels_over_the_valence_edge_eV": {"r²SCAN": {"+2/0": 0.69}, "r²SCAN+rVV10": {"+2/0": 0.7}, "PBEsol": {"+2/0": 0.64}, "HSE06": {"+2/0": 1.25}, "DD-PBE0": {"+2/0": 1.54}}, "methods_agree_on": {"the_stablest_charge": true, "the_sign_from_its_crystal": true, "the_sign_from_the_free_atom": true}, "doubts": ["Some of these results are doubtful; see the notes after them."], "notes_on_the_results": {"doubts": ["No lower charge than the stablest was tried.", "At charge 0 in cell 1, the guest binds to or undoes a flaw of the cell's own (C with 5 bonds), which may hold some of the charge, and may be rarer in a real film.", "At charge 0 in cell 1, the film ends 0.73 eV lower in r²SCAN once the guest is taken out again, and that gain isn't counted.", "At charge 0 in cell 2, the guest binds to or undoes a flaw of the cell's own (N with 4 bonds, Si with 5 bonds), which may hold some of the charge, and may be rarer in a real film.", "At charge +1 in cell 1, the guest binds to or undoes a flaw of the cell's own (C with 5 bonds), which may hold some of the charge, and may be rarer in a real film.", "At charge +1 in cell 1, the film ends 0.73 eV lower in r²SCAN once the guest is taken out again, and that gain isn't counted.", "At charge +1 in cell 2, in r²SCAN, r²SCAN+rVV10, PBEsol, HSE06 and DD-PBE0, a hole lies in the film, or in a new bond between its anions.", "At charge +1 in cell 2, the guest binds to or undoes a flaw of the cell's own (N with 4 bonds, Si with 5 bonds), which may hold some of the charge, and may be rarer in a real film.", "At charge +2 in cell 1, the guest binds to or undoes a flaw of the cell's own (C with 5 bonds), which may hold some of the charge, and may be rarer in a real film.", "At charge +2 in cell 1, the film ends 0.73 eV lower in r²SCAN once the guest is taken out again, and that gain isn't counted.", "At charge +2, the cells' sites rank quite differently in PBEsol than in r²SCAN, so the mean there is probably too high, and its levels unsure."]}, "run_times": ["the guest's starting places, by geometry alone, 2 runs: 14 to 15 s each on 4 vCPUs (AMD EPYC 9755).", "relaxations with a learned potential, and not DFT, 12 runs (133 atoms): 6 to 28 s each on one shared H100.", "relaxations at each charge, in r²SCAN at the searches' cutoff, in our DFT code, 2 runs (133 atoms): 43 to 57 s each on one H100.", "single points in r²SCAN, then r²SCAN+rVV10, then PBEsol, with the search for lower states, in our DFT code, 8 runs (132 to 133 atoms): 62 to 273 s each on 8 vCPUs (AMD EPYC, AMD EPYC 9755).", "single points in HSE06, then DD-PBE0, with the search for lower states, in our DFT code, 2 runs (132 atoms): 12 s each on one H200.", "relaxations at each charge, in r²SCAN at the searches' cutoff, in our DFT code, 2 runs (133 atoms): 229 to 388 s each on 4 vCPUs (AMD EPYC 9755).", "relaxations of the film with the guest taken out, in r²SCAN at the searches' cutoff, in our DFT code, 5 runs (132 atoms): 83 to 348 s each on 4 vCPUs (AMD EPYC 9755).", "single points in r²SCAN, with the search for lower states, in our DFT code, 5 runs (132 atoms): 38 to 808 s each on 8 vCPUs (AMD EPYC 9755).", "single points in HSE06, then DD-PBE0, with the search for lower states, in our DFT code, 6 runs (133 atoms): 14 to 34 s each on one H100.", "the free atom in r²SCAN, in our DFT code (1 atoms): 161 s on 8 vCPUs (AMD EPYC).", "the free atom in r²SCAN+rVV10, in our DFT code (1 atoms): 165 s on 8 vCPUs (AMD EPYC).", "the free atom in PBEsol, in our DFT code (1 atoms): 28 s on 8 vCPUs (AMD EPYC).", "the free atom in HSE06, in our DFT code (1 atoms): 61 s on 8 vCPUs (AMD EPYC).", "the free atom in DD-PBE0, in our DFT code (1 atoms): 38 s on 8 vCPUs (AMD EPYC 9755).", "the guest's own crystal, relaxed in r²SCAN, in our DFT code (2 atoms): 19 s on 8 vCPUs (AMD EPYC).", "the guest's own crystal, relaxed in r²SCAN+rVV10, in our DFT code (2 atoms): 23 s on 8 vCPUs (AMD EPYC).", "the guest's own crystal, relaxed in PBEsol, in our DFT code (2 atoms): 16 s on 8 vCPUs (AMD EPYC)."]}